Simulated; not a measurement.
{"formula": "MgHf2Nb", "space_group": "P4/mmm", "property": "orbital make-up of the electronic states", "method": {"name": "r²SCAN, with Löwdin's projections of the states", "program": "our DFT code", "known_error": "In our tests on 61 crystals, our DFT code and VASP agreed within 0.05 eV on a centre and 1 point on a share nine times in ten, but another choice of orbitals often changes a share by 10 to 60% of itself, and typically moves a centre by 0.1 eV, or by 0.3 for an early metal's d and 0.7 for a metal's p."}, "notes": ["Our DFT code projects the states on free atoms' orbitals, made orthogonal by Löwdin's method, and our own script averages over energy, so counts and shares are approximate.", "A shell's centre is the mean energy of the middle 80% of its filled states, over all its element's atoms, and its marks are the means around their 10% and 90% points. Its count includes its share of the bonds, so a formally empty shell has one too.", "Energies are from the Fermi level, and states are counted down to −17 eV. A shell may have gaps between its marks, so its centre is a mean and needn't be a level. Weight in a distant band can pull a mark far out, and the centre too.", "Densities of states are of both spins, and are converged to about 5%, except beside narrow peaks and in dips. Those at the Fermi level are averaged over about 0.1 eV, so beside a steep edge they take in its tail.", "The rest of the states lies in shells that aren't named, such as most elements' outer s, or in no orbital, as between the atoms. Most metals' empty p shells aren't projected on, so their neighbours' counts and shares take in part of that weight.", "These states are calculated without spin–orbit coupling, which would split Hf 5d."], "values": {"filled_shells": {"Hf 5d": {"electrons_per_atom": 3.1, "centre_eV": -1.36, "lower_mark_eV": -3.0, "upper_mark_eV": -0.2}, "Nb 4d": {"electrons_per_atom": 4.5, "centre_eV": -1.35, "lower_mark_eV": -2.9, "upper_mark_eV": -0.3}}, "states_at_the_fermi_level_per_eV_per_atom": 1.08, "mean_states_per_eV_per_atom_in_ranges_from_the_fermi_level": {"−1.5 to 0 eV": 1.21, "−0.3 to 0 eV": 1.42, "0 to 0.3 eV": 0.84, "0 to 1.5 eV": 0.65}, "shares_at_the_fermi_level_percent": {"Hf 5d": 50, "Nb 4d": 30, "the rest": 21}, "states_at_the_fermi_level_per_eV_per_atom_of_its_element": {"Hf 5d": 1.07, "Nb 4d": 1.28}}, "structure": {"cell": {"a": 3.457, "c": 7.057}, "sites": [["Mg", "1a", 0, 0, 0], ["Hf", "2h", 0.5, 0.5, 0.2752], ["Nb", "1b", 0, 0, 0.5]], "relaxed_in": "r²SCAN", "starting_structure": "a calculated one from the Alexandria database"}, "ground_state": {"method": "r²SCAN", "program": "our DFT code", "energy_above_hull_meV_per_atom": 97, "magnetic_order": "none"}, "notes_on_the_results": {"notes": ["Within 1.5 eV of the Fermi level the density of states, per eV and atom and averaged over about 0.1 eV, is highest (1.74) at −0.30 eV. It stays above half of that from −1.38 to +0.13 eV. Within 1.5 eV of the Fermi level it is lowest (0.48) at +0.90 eV."]}, "run_times": {"this_property": ["Our DFT code, r²SCAN single point with density of states (4 atoms, 500 k-points, 3,610-point k-mesh for the density of states): 18 s on 4 vCPUs (AMD EPYC)."]}}